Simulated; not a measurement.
{"formula": "LaRhAs", "space_group": "P6_3/mmc", "property": "Bader charges", "method": {"name": "r²SCAN, with Bader's analysis of the density", "program": "our DFT code", "known_error": "In our tests on over 100 crystals, our DFT code's and VASP's mean charges of an element differed by 0.01 e in the median, and by about 0.3 e at most, in perchlorates, where our DFT code's match a calculation with all the electrons."}, "notes": ["A Bader charge is not an oxidation state: in a salt it's usually smaller, and in an alloy it also counts how the atoms share the space.", "Our own script averages the atoms' charges, and gives any maximum of the density on a bond between two like atoms of a non-metal or metalloid to those atoms.", "Electrons between the atoms, as in an electride, count as an atom's unless the density has a maximum there."], "values": {"mean_charges_e": {"La": 1.61, "Rh": -0.78, "As": -0.83}, "mean_basin_volumes_Å3": {"La": 21.4, "Rh": 22.1, "As": 22.6}}, "structure": {"cell": {"a": 4.266, "c": 8.389}, "sites": [["La", "2a", 0, 0, 0], ["Rh", "2c", "1/3", "2/3", 0.25], ["As", "2d", "1/3", "2/3", 0.75]], "relaxed_in": "r²SCAN", "starting_structure": "a calculated one from the Alexandria database"}, "ground_state": {"method": "r²SCAN", "program": "our DFT code", "energy_above_hull_meV_per_atom": 23, "magnetic_order": "none"}, "notes_on_the_results": {"notes": ["The remaining notes are on the crystal's structure and ground state.", "The crystal lies 23 meV per atom above another structure of this formula, a measured one (COD 1532308) in space group I4_1md."]}, "run_times": {"this_property": ["Our DFT code, r²SCAN single point with Bader charges (6 atoms, 864 k-points): 22 s on 4 vCPUs (Intel Xeon)."]}}